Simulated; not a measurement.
{"material": "amorphous SiO₂/largely crystalline HfO₂ with an oxide layer of 50% Gd and 50% Ho", "family": "dipole layers between amorphous silica and largely crystalline hafnia", "design": {"dopant": "Ho", "codopant": "Gd", "share": 50}, "added_cations_1e14_per_cm2": {"Gd": 3.63, "Ho": 3.63}, "method": "Learned potentials made this structure. NEP89 quenched the two films, and PET-MAD relaxed them, and then, with every mass set to 25 u, melted the middle of the stack at 5000 K, held it at 3200 K for 4.5 ps, cooled it to 1400 K in 9 ps and then to 100 K, and relaxed it. r²SCAN in VASP at 420 eV (PAW, Γ point, dipole correction) then relaxed it for up to 12 steps, towards 0.12 eV/Å. Atoms tagged 0 stayed where the potentials put them, and those tagged 2 moved as one body. A threshold shift is the vacuum step of a blank, which is the same stack with a layer of HfO₂, less this stack's. The learned potential is poor for open 4f shells, so it melted Y in place of Gd, and only the DFT relaxation tells the two apart. There Gd is trivalent, with its 4f electrons held in the core, so their levels are left out of the gap. The learned potential is poor for open 4f shells, so it melted Y in place of Ho, and only the DFT relaxation tells the two apart. There Ho is trivalent, with its 4f electrons held in the core, so their levels are left out of the gap. Our DFT code has no PAW file of Eu, Gd or Yb with 4f in the core, so VASP calculated these cells. The undoped ones are our DFT code's.", "check_against_measurements": "This method missed its check: for six elements, differences between mean shifts were 0.32 V off, where 0.25 was allowed and predicting no change gives 0.44. That supports a large change's direction, and not its size. The other quantities are unchecked. Measured with Gd alone, in other stacks: about −0.35 V from a cap of unknown dose, though +0.11 V without the gate's silicon overlayer (Caraveo-Frescas et al., Applied Physics Letters, 2012). No measured shift was compared for Ho.", "limits": "There is no silicon channel, gate metal or fixed charge, and the layer was put at the interface by hand. The potentials have no explicit long-range electrostatics. PET-MAD's energies favour large dipoles more than r²SCAN's do, so it probably exaggerates differences between layers. The slab's free faces can set its gap. The melt's height is fixed by an assumed volume for each oxide, which the added thickness mostly repeats.", "note": "This is one small glass. Its step scatters from glass to glass by 0.6 to 1.2 V, depending on the layer, so only the mean of many is a prediction. A state's shares are of its weight inside VASP's PAW spheres, and another division would give other shares.", "caution": "Some of these results are doubtful; see the notes after them.", "zero_of_the_shifts": "The blank only adds HfO₂ to HfO₂, which should shift nothing, yet its vacuum step lies 0.26 ± 0.05 V from that of the stack with no layer, for an unknown cause. So the zero of these shifts is unsure by about that much, and those from the blank were mostly more negative than the measured ones.", "threshold_shift_of_all_cells_V": {"mean": -0.358, "standard_error": 0.07, "cells": 127, "mean_from_the_stack_with_no_layer": -0.099}, "r2SCAN": {"vacuum_step_hafnia_less_silica_eV": -2.178, "slab_gap_eV": 3.599, "highest_filled_state_shares": {"O": 0.9, "Si": 0.01, "Hf": 0.0, "Ho": 0.06, "Gd": 0.03}, "lowest_empty_state_shares": {"O": 0.15, "Si": 0.0, "Hf": 0.85, "Ho": 0.0, "Gd": 0.0}, "threshold_shift_V": 1.032, "largest_force_left_eV_per_angstrom": 0.402, "dopants": {"Gd": {"effective_coordination_number": 5.22, "oxygen_bond_angstrom": 2.307, "share_of_its_oxygens_on_Si": 0.45, "share_of_its_oxygens_on_Hf": 0.65}, "Ho": {"effective_coordination_number": 5.18, "oxygen_bond_angstrom": 2.244, "share_of_its_oxygens_on_Si": 0.6, "share_of_its_oxygens_on_Hf": 0.4}}, "Si_O_Si_bridges": 41, "oxygens_on_one_Si": 14, "O_O_bonds": 0}, "structure_from_the_learned_potentials": {"cell_angstrom": [10.5, 10.5, 29.0], "elements": "O O O O O O O O O Si O O Si Si O Si Si Si O O O O O O O Si O O O O O Si O O O O O O O O O O Si Si Si O Si O O O Si O O O Si Si O O Si Si Si O Si O Si Si O O Si O Si Si O Hf O O Hf Hf Hf O O Hf Hf O O O O Hf O O O O Hf Hf Hf Hf Hf O O O O Hf Hf O O O Hf O Hf O O O Hf Hf O O Hf O O Hf O Hf O O O Hf Hf O O O O O O Hf O O O O O O O O O O O O Ho Ho O O O Ho O O O Gd Gd Gd Ho Gd O O O O", "tags": "01101110110101000101001000100111001000011100110111111101000100000100111121112212122111121122111111222112222212221121222222121221111122122212111111111111111111111111", "positions_angstrom": [[2.528, 2.356, 7.703], [2.076, 7.569, 11.014], [9.499, 2.085, 12.576], [9.384, 2.866, 5.43], [4.778, 0.566, 15.354], [0.62, 0.084, 12.831], [8.735, 6.886, 11.904], [5.701, 1.542, 8.088], [6.737, 2.112, 10.467], [1.334, 8.08, 9.687], [9.777, 0.232, 5.699], [10.292, 7.641, 9.904], [1.121, 2.605, 8.477], [0.909, 9.686, 14.134], [4.651, 5.591, 5.16], [5.046, 5.304, 8.314], [5.757, 1.38, 6.475], [10.474, 0.139, 9.324], [10.267, 6.33, 7.515], [5.91, 9.989, 13.138], [6.161, 8.542, 7.817], [0.676, 4.146, 8.32], [3.171, 6.301, 13.128], [8.3, 8.687, 6.148], [2.06, 7.514, 8.3], [2.782, 2.344, 6.084], [4.018, 1.254, 12.79], [6.246, 7.569, 5.374], [6.214, 5.723, 7.282], [7.645, 7.372, 9.582], [1.285, 9.678, 9.478], [8.97, 6.833, 10.309], [2.756, 3.814, 5.396], [6.211, 10.37, 6.0], [9.514, 0.136, 10.616], [10.495, 1.789, 7.635], [9.468, 9.701, 8.154], [2.093, 6.323, 5.991], [4.251, 1.66, 5.862], [3.806, 8.788, 12.418], [0.826, 1.626, 9.736], [5.703, 8.827, 10.558], [6.706, 8.83, 6.32], [8.045, 3.649, 6.016], [2.644, 7.667, 12.527], [5.057, 3.628, 12.295], [3.29, 5.213, 5.978], [7.422, 4.879, 13.215], [2.379, 3.196, 12.414], [5.045, 6.616, 9.309], [3.796, 2.642, 11.91], [5.517, 4.008, 9.123], [6.147, 7.532, 12.9], [8.532, 10.134, 12.903], [1.117, 7.121, 7.029], [5.147, 0.776, 13.787], [1.428, 1.684, 5.435], [7.371, 4.934, 5.188], [9.78, 4.975, 8.281], [9.649, 0.507, 12.201], [6.162, 5.963, 5.677], [6.855, 2.518, 6.04], [9.676, 9.382, 6.583], [8.59, 4.231, 7.456], [10.389, 1.69, 6.003], [6.132, 7.863, 9.3], [3.717, 4.89, 7.509], [0.492, 8.458, 6.338], [5.403, 8.757, 12.164], [9.215, 5.306, 9.758], [5.501, 2.41, 9.496], [8.786, 5.817, 13.14], [3.579, 9.014, 23.84], [5.064, 7.111, 16.582], [9.89, 2.396, 18.435], [3.739, 5.389, 20.201], [1.83, 2.613, 23.41], [1.83, 7.862, 23.407], [0.329, 4.077, 17.292], [7.082, 6.573, 23.776], [8.876, 10.391, 18.259], [3.579, 5.198, 22.309], [5.33, 7.861, 23.408], [1.838, 10.492, 15.185], [1.414, 5.997, 17.721], [1.218, 9.044, 17.476], [0.587, 5.063, 15.519], [0.084, 10.449, 22.309], [10.483, 5.161, 20.25], [5.114, 8.59, 18.298], [0.078, 3.764, 23.833], [5.329, 9.329, 22.02], [2.24, 1.976, 19.657], [5.397, 0.981, 19.714], [4.837, 7.18, 19.77], [6.69, 1.748, 16.072], [5.747, 4.029, 19.085], [8.194, 2.954, 15.667], [0.081, 6.574, 23.776], [3.581, 1.324, 23.782], [1.831, 4.078, 22.018], [7.121, 9.405, 17.827], [1.762, 5.868, 19.625], [8.832, 9.332, 22.016], [1.832, 1.351, 21.828], [8.833, 6.603, 21.822], [8.83, 2.611, 23.403], [0.081, 9.016, 23.834], [8.81, 1.303, 19.645], [7.077, 3.762, 23.829], [5.327, 1.35, 21.822], [7.081, 1.322, 23.773], [8.847, 6.352, 19.54], [1.321, 9.102, 19.412], [5.33, 6.6, 21.824], [7.667, 7.812, 18.974], [5.328, 2.612, 23.403], [8.829, 4.081, 22.015], [8.836, 1.353, 21.82], [0.08, 5.197, 22.308], [1.833, 6.6, 21.825], [7.08, 10.446, 22.307], [9.065, 5.28, 17.769], [3.58, 3.765, 23.836], [1.742, 3.75, 18.888], [7.079, 5.198, 22.308], [3.58, 10.447, 22.313], [0.128, 7.609, 19.658], [5.601, 5.647, 15.384], [6.754, 8.102, 16.265], [4.208, 2.671, 19.478], [3.532, 0.176, 20.175], [1.833, 9.326, 22.016], [8.831, 7.864, 23.404], [7.063, 10.421, 20.167], [3.58, 6.573, 23.78], [0.08, 1.323, 23.78], [5.328, 4.079, 22.013], [2.923, 7.772, 19.632], [7.081, 9.014, 23.833], [6.167, 3.51, 17.248], [5.189, 5.941, 18.227], [7.694, 0.015, 16.014], [3.355, 7.91, 16.039], [6.961, 2.46, 19.654], [0.234, 0.221, 20.188], [5.19, 5.566, 13.237], [1.15, 7.159, 15.881], [1.539, 8.232, 13.647], [8.701, 6.647, 14.553], [5.794, 0.602, 17.784], [7.894, 8.817, 14.365], [4.072, 2.221, 10.325], [10.163, 9.205, 15.09], [2.044, 0.887, 18.074], [7.395, 2.838, 12.317], [7.703, 4.972, 15.943], [0.016, 0.6, 16.771], [0.681, 3.345, 13.776], [3.328, 10.071, 16.696], [7.054, 5.304, 20.132], [10.015, 4.853, 12.913], [0.595, 2.534, 15.984], [6.338, 1.884, 14.033]]}, "structure_after_r2SCAN": {"cell_angstrom": [10.5, 10.5, 29.0], "elements": "O O O O O O O O O Si O O Si Si O Si Si Si O O O O O O O Si O O O O O Si O O O O O O O O O O Si Si Si O Si O O O Si O O O Si Si O O Si Si Si O Si O Si Si O O Si O Si Si O Hf O O Hf Hf Hf O O Hf Hf O O O O Hf O O O O Hf Hf Hf Hf Hf O O O O Hf Hf O O O Hf O Hf O O O Hf Hf O O Hf O O Hf O Hf O O O Hf Hf O O O O O O Hf O O O O O O O O O O O O Ho Ho O O O Ho O O O Gd Gd Gd Ho Gd O O O O", "tags": "01101110110101000101001000100111001000011100110111111101000100000100111121112212122111121122111111222112222212221121222222121221111122122212111111111111111111111111", "positions_angstrom": [[2.528, 2.356, 7.703], [2.136, 7.443, 10.904], [9.839, 1.845, 12.576], [9.384, 2.866, 5.43], [4.813, 0.343, 15.217], [0.675, -0.493, 12.508], [8.843, 6.822, 11.925], [5.701, 1.542, 8.088], [6.887, 2.129, 10.345], [1.344, 8.079, 9.67], [9.777, 0.232, 5.699], [10.298, 7.663, 9.913], [1.121, 2.605, 8.477], [0.983, 9.214, 13.87], [4.651, 5.591, 5.16], [5.046, 5.304, 8.314], [5.757, 1.38, 6.475], [10.484, 0.139, 9.272], [10.267, 6.33, 7.515], [5.962, 9.73, 13.085], [6.161, 8.542, 7.817], [0.676, 4.146, 8.32], [3.382, 5.934, 12.794], [8.3, 8.687, 6.148], [2.06, 7.514, 8.3], [2.782, 2.344, 6.084], [4.104, 1.025, 12.635], [6.246, 7.569, 5.374], [6.214, 5.723, 7.282], [7.644, 7.378, 9.632], [1.294, 9.678, 9.468], [8.991, 6.831, 10.304], [2.756, 3.814, 5.396], [6.211, 10.37, 6.0], [9.472, 0.126, 10.524], [10.495, 1.789, 7.635], [9.468, 9.701, 8.154], [2.093, 6.323, 5.991], [4.251, 1.66, 5.862], [3.846, 8.526, 12.445], [0.835, 1.618, 9.73], [5.659, 8.822, 10.5], [6.706, 8.83, 6.32], [8.045, 3.649, 6.016], [2.756, 7.324, 12.38], [5.231, 3.361, 12.232], [3.29, 5.213, 5.978], [7.677, 4.619, 13.101], [2.529, 3.036, 12.329], [5.054, 6.603, 9.316], [3.923, 2.454, 11.829], [5.517, 4.014, 9.131], [6.243, 7.301, 12.667], [8.51, 10.132, 12.827], [1.117, 7.121, 7.029], [5.196, 0.542, 13.663], [1.428, 1.684, 5.435], [7.371, 4.934, 5.188], [9.78, 4.975, 8.281], [9.772, 0.282, 12.114], [6.162, 5.963, 5.677], [6.855, 2.518, 6.04], [9.676, 9.382, 6.583], [8.59, 4.231, 7.456], [10.389, 1.69, 6.003], [6.138, 7.849, 9.279], [3.717, 4.89, 7.509], [0.492, 8.458, 6.338], [5.421, 8.558, 12.083], [9.215, 5.307, 9.756], [5.579, 2.408, 9.461], [9.02, 5.607, 13.021], [3.715, 8.432, 23.494], [5.156, 6.653, 16.326], [10.011, 1.893, 18.179], [3.867, 4.818, 19.877], [1.966, 2.031, 23.064], [1.967, 7.28, 23.062], [0.438, 3.548, 17.054], [7.218, 5.991, 23.43], [8.974, 9.92, 17.961], [3.715, 4.616, 21.963], [5.466, 7.279, 23.062], [1.916, 10.05, 14.885], [1.576, 5.436, 17.407], [1.215, 8.469, 17.14], [0.476, 4.615, 15.326], [0.22, 9.866, 21.963], [10.626, 4.602, 19.923], [5.307, 8.045, 18.083], [0.214, 3.182, 23.487], [5.465, 8.746, 21.674], [2.38, 1.409, 19.34], [5.53, 0.439, 19.389], [4.924, 6.63, 19.472], [6.828, 1.314, 15.889], [5.842, 3.511, 18.8], [8.386, 2.465, 15.486], [0.217, 5.992, 23.43], [3.718, 0.742, 23.436], [1.967, 3.495, 21.672], [7.255, 8.903, 17.504], [1.892, 5.318, 19.299], [8.969, 8.75, 21.67], [1.969, 0.769, 21.482], [8.97, 6.021, 21.476], [8.966, 2.029, 23.057], [0.217, 8.434, 23.488], [8.92, 0.782, 19.343], [7.214, 3.18, 23.483], [5.463, 0.767, 21.476], [7.218, 0.74, 23.427], [8.993, 5.81, 19.233], [1.417, 8.554, 19.052], [5.466, 6.018, 21.478], [7.955, 7.262, 18.462], [5.465, 2.03, 23.057], [8.966, 3.499, 21.669], [8.972, 0.77, 21.474], [0.216, 4.615, 21.962], [1.969, 6.017, 21.479], [7.217, 9.864, 21.961], [9.2, 4.737, 17.534], [3.716, 3.183, 23.49], [1.88, 3.179, 18.614], [7.216, 4.616, 21.962], [3.716, 9.865, 21.968], [0.276, 7.035, 19.354], [5.742, 5.228, 15.138], [6.712, 7.782, 15.872], [4.329, 2.108, 19.139], [3.678, -0.379, 19.853], [1.969, 8.744, 21.67], [8.968, 7.282, 23.058], [7.187, 9.868, 19.854], [3.716, 5.99, 23.434], [0.217, 0.741, 23.434], [5.464, 3.497, 21.668], [3.029, 7.22, 19.264], [7.217, 8.432, 23.487], [6.276, 3.033, 16.98], [5.318, 5.423, 17.939], [7.838, -0.419, 15.758], [3.423, 7.382, 15.805], [7.069, 1.922, 19.34], [0.332, -0.374, 19.879], [5.399, 5.299, 13.023], [1.124, 6.673, 15.652], [1.603, 7.721, 13.518], [8.933, 6.374, 14.472], [5.927, 0.068, 17.494], [7.996, 8.511, 14.077], [4.164, 2.1, 10.246], [10.187, 8.849, 14.781], [2.102, 0.285, 17.808], [7.632, 2.501, 12.275], [7.891, 4.539, 15.675], [0.022, 0.145, 16.403], [0.834, 3.124, 13.602], [3.41, 9.583, 16.378], [7.177, 4.775, 19.817], [10.27, 4.714, 12.686], [0.776, 2.104, 15.742], [6.407, 1.619, 13.916]]}, "notes_on_the_results": {"known_limit": "Where our DFT code holds a lanthanide's 4f shell in the core, it uses pslibrary's PAW files with an added f projector. That projector was set by agreement with VASP, so a repeat in VASP isn't wholly independent. "}, "run_times": ["melt and quench of 2 cells with the learned potential PET-MAD, 64 runs (164 atoms): 2,110 to 5,670 s each on 4 vCPUs (AMD EPYC, Intel Xeon).", "r²SCAN relaxation in VASP, 128 runs (164 atoms): 1,532 to 10,243 s each on 16 vCPUs (AMD EPYC, Intel Xeon).", "HSE06 single point in VASP, 4 runs (164 atoms): 1,679 to 2,540 s each on 16 vCPUs (AMD EPYC, Intel Xeon)."]}